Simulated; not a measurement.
{"formula": "K5AuF8", "space_group": "I-4", "property": "band gap", "method": {"name": "HSE06, without phonons or spin–orbit coupling, but for the values that name the coupling", "program": "dft", "known_error": "In our one test on a compound with trivalent Cu, Ag or Au, the mixed-valent AgO, HSE06's gap was a few tenths of an eV narrower than the measured one, though it often overstates other metals' gaps between d levels."}, "notes": ["If this gap lies between the filled and the empty d levels of Au, excitations within that shell can absorb light far below it.", "HSE06's band edges were sought on its k-mesh, at points where the ground state's bands lie at or near their edges, and where its own levels pointed to a narrower gap. So a place that symmetry doesn't fix is usually taken from those bands, and is only rough.", "The change that spin–orbit coupling makes to the gap is from HSE06 made self-consistent with it.", "Coordinates of k are in the reciprocal axes of the conventional cell."], "structure": {"cell": {"a": 7.687, "c": 8.282}, "sites": [["K", "2a", 0, 0, 0], ["K", "8g", 0.1332, 0.2822, 0.6096], ["Au", "2c", 0, 0.5, 0.25], ["F", "8g", 0.0288, 0.249, 0.2611], ["F", "8g", 0.109, 0.3133, 0.9211]], "relaxed_in": "r²SCAN", "starting_structure": "a calculated one from the Alexandria database"}, "values": {"band_gap_eV": 3.79, "gap_type": "indirect", "valence_top_at": "near k = (0, 0, 0.4)", "conduction_bottom_at": "zone-boundary point k = (0, 0, 1)", "least_direct_gap_eV": 3.82, "least_direct_gap_at": "near k = (0.06, 0.06, 0.67)", "band_gap_with_spin_orbit_eV": 3.85, "least_direct_gap_with_spin_orbit_eV": 3.88}, "ground_state": {"method": "r²SCAN", "program": "dft", "energy_above_hull_meV_per_atom": 51, "band_gap_eV": 2.19, "band_gap_with_spin_orbit_eV": 2.23, "magnetic_order": "none"}, "notes_on_the_results": {"notes": ["In hindsight, the test on AgO probably shows no error of HSE06's."]}, "run_times": {"this_property": ["HSE06 single point with band energies, 2 runs (14 atoms): 21 s (16 k-points, bands at 3 k-points) and 38 s (45 k-points, bands at 7 k-points) on 16 vCPUs (Intel Xeon).", "HSE06+SOC single point with band energies (14 atoms, 16 k-points, bands at 3 k-points): 2.9 min on 16 vCPUs (Intel Xeon).", "Together these used 62 vCPU-minutes."]}}